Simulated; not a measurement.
{"formula": "Rh2TiAl", "space_group": "Fm-3m", "property": "optical response and colour of a metal", "method": {"name": "r²SCAN", "program": "dft", "known_error": "In our tests on 21 metals, its reflectance near 633 nm missed the measured one by 4 percentage points in the median, but by 19 to 28 in copper, TiN and AuAl₂, and in an earlier test by 38 in VN."}, "notes": ["The spectrum is that of independent particles, without local fields or spin–orbit coupling. The free electrons' damping isn't calculated, but taken as 0.1 eV. The transitions between bands are smeared by 0.1 eV, and their lifetimes, which would smooth peaks and dips, are left out.", "A reflectance is a flat surface's at normal incidence, and the colour is that of its mirror reflection in daylight. They and ε are means over polarisations. The film is free-standing and has that mean ε, and the sunlight is AM1.5G. The sphere is far smaller than the wavelength, and a value for a range is a mean over photon energy. The dip is the lowest clear local minimum from 390 to 750 nm, and its place is only rough.", "The lowest plasmon is taken as the first energy at which ε₁ rises through zero with an ε₂ under 2, or under 5 if that zero is sharp. The strongest peak of energy loss can lie far higher. Over 8 eV ε₁ often grazes zero, so the plasmon can be many eV wide, and another zero could have counted. Its energy hasn't been tested against measurement."], "caution": "The crystal's structure or ground state is in some doubt; see the notes after the results.", "values": {"unscreened_plasma_energy_of_free_electrons_eV": 3.56, "lowest_plasmon_eV": 17.06, "interband_onset_eV": null, "reflectance_percent": {"450 nm": 45, "550 nm": 44, "633 nm": 47, "650 nm": 47}, "permittivity_at_633_nm": {"ε1": 14, "ε2": 18}, "dip_in_reflectance": {"wavelength_nm": 500, "reflectance_percent": 39}, "interband_ε2": {"0.5 eV": 24, "0.75 eV": 46, "1 eV": 24, "1.25 eV": 6.1, "1.5 eV": 6.6, "2 eV": 18, "3 eV": 25, "5 eV": 12}, "colour_CIELAB": {"L*": 72, "a*": 6, "b*": -1, "C*": 6}, "sunlight_absorbed_by_an_opaque_piece_percent": 52, "daylight_through_a_10_nm_film_percent": 28, "absorption_of_a_small_sphere_in_water_um2_per_um3": {"400 to 700 nm": 7.5, "700 to 1350 nm": 6.2}, "mean_interband_ε2_from_800_to_2500_nm": 23}, "structure": {"cell": {"a": 6.077}, "sites": [["Rh", "8c", 0.25, 0.25, 0.25], ["Ti", "4a", 0, 0, 0], ["Al", "4b", 0.5, 0.5, 0.5]], "relaxed_in": "r²SCAN", "starting_structure": "a calculated one from the Open Quantum Materials Database"}, "ground_state": {"method": "r²SCAN", "program": "dft", "energy_above_hull_meV_per_atom": 18, "magnetic_order": "none"}, "notes_on_the_results": {"notes": ["The mean ε₁ first rises through zero at 0.48 eV, but with an ε₂ of 32 that is too damped to count as a plasmon. The lowest zero that is sharp, or has little loss, is the plasmon at 17.06 eV.", "Up to 8 eV, the mean ε₂ of the transitions between bands has local peaks of 47 at 0.7 eV, 18 at 2.0 eV and 36 at 3.6 eV. It is already over 1 at 0.3 eV, the lowest energy that is looked at, so no onset is given. A clear window, in which it stays under 1 just above the plasmon, is looked for only where the plasmon lies under 5 eV.", "Between 0.5 and 5 eV, a small sphere of it in water absorbs with its most prominent peak at 1.22 eV, where its cross-section for each volume is 16 μm² per μm³ and ε is −1.4 + 7.6i. By 5 eV that cross-section has risen further, to 44. The sphere's plasmon needs ε₁ near −3.5 and a small ε₂.", "The remaining notes are on the crystal's structure and ground state.", "The crystal lies 18 meV per atom above another structure of this formula, one from OQMD in space group I4/mmm."]}, "run_times": {"this_property": ["r²SCAN single point with independent-particle optics (4 atoms, 1,024 k-points, 60 bands, k·p interpolation between the k-points): 58 s on 4 vCPUs (Intel Xeon)."]}}